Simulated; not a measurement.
{"formula": "Ba2CoCl6", "space_group": "P2_1/c", "property": "electric field gradients and quadrupole couplings", "method": {"name": "r²SCAN+U+rVV10 (U = 2.3 eV on Co)", "program": "dft", "known_error": "In our tests on 74 crystals, none a known magnet or with a U, 83 quadrupole couplings lay typically 10% from the measured ones, but small ones can be far off, and in four salts with nearly degenerate d orbitals Fe's Mössbauer splittings were mostly 1.6 to 3 times too large."}, "notes": ["The gradients are for atoms at rest. Vzz is the tensor's principal value of largest size. A coupling is the size of eQVzz/h, for the isotope's tabulated quadrupole moment Q (Stone, IAEA, INDC(NDS)-0833, 2021). A site's number counts its element's sites in the structure's order.", "The gradients are those of the magnetic state, whose order, uneven filling of the orbitals or slight distortion can give a site a gradient or an asymmetry that the structure's symmetry forbids. Where it makes a site's atoms differ, the largest is given. An NQR line leaves out the hyperfine field of that order, which would split it.", "The remaining notes are on the crystal's structure and ground state.", "In our tests on five chlorides and bromides, the gap in r²SCAN with a U was up to 1.5 eV too narrow.", "r²SCAN+U+rVV10 can choose the wrong magnetic order, or give one to a crystal that really has none."], "caution": "Some of these results are doubtful; see the notes after them.", "values": {"sites": {"Ba1": {"Vzz_1e21_V_per_m2": -3.85, "asymmetry": 0.29, "isotope": "137Ba", "quadrupole_coupling_size_MHz": 22.0, "highest_NQR_line_MHz": 11.1}, "Ba2": {"Vzz_1e21_V_per_m2": 4.65, "asymmetry": 0.86, "isotope": "137Ba", "quadrupole_coupling_size_MHz": 26.5, "highest_NQR_line_MHz": 14.8}, "Co": {"Vzz_1e21_V_per_m2": 8.35, "asymmetry": 0.08, "isotope": "59Co", "quadrupole_coupling_size_MHz": 84.8, "highest_NQR_line_MHz": 18.2}, "Cl1": {"Vzz_1e21_V_per_m2": 7.22, "asymmetry": 0.7, "Vzz_axis": "towards a neighbouring Co", "isotope": "35Cl", "quadrupole_coupling_size_MHz": 14.3, "highest_NQR_line_MHz": 7.69}, "Cl2": {"Vzz_1e21_V_per_m2": -2.65, "asymmetry": 0.95, "Vzz_axis": "at 57° to its shortest bond (to Ba)", "isotope": "35Cl", "quadrupole_coupling_size_MHz": 5.24, "highest_NQR_line_MHz": 2.99}, "Cl3": {"Vzz_1e21_V_per_m2": 5.47, "asymmetry": 0.4, "Vzz_axis": "towards a neighbouring Co", "isotope": "35Cl", "quadrupole_coupling_size_MHz": 10.8, "highest_NQR_line_MHz": 5.54}, "Cl4": {"Vzz_1e21_V_per_m2": 8.23, "asymmetry": 0.23, "Vzz_axis": "towards a neighbouring Co", "isotope": "35Cl", "quadrupole_coupling_size_MHz": 16.2, "highest_NQR_line_MHz": 8.2}, "Cl5": {"Vzz_1e21_V_per_m2": 6.55, "asymmetry": 0.27, "Vzz_axis": "towards a neighbouring Co", "isotope": "35Cl", "quadrupole_coupling_size_MHz": 12.9, "highest_NQR_line_MHz": 6.55}, "Cl6": {"Vzz_1e21_V_per_m2": -6.32, "asymmetry": 0.53, "Vzz_axis": "at 83° to its shortest bond (to Co)", "isotope": "35Cl", "quadrupole_coupling_size_MHz": 12.5, "highest_NQR_line_MHz": 6.52}}}, "structure": {"cell": {"a": 9.058, "b": 8.08, "c": 15.588, "beta": 125.18}, "sites": [["Ba", "4e", 0.0257, 0.2204, 0.4055], ["Ba", "4e", 0.4332, 0.1061, 0.2961], ["Co", "4e", 0.2996, 0.6425, 0.4317], ["Cl", "4e", 0.0102, 0.0783, 0.2055], ["Cl", "4e", 0.2113, 0.1032, 0.6357], ["Cl", "4e", 0.249, 0.5679, 0.5701], ["Cl", "4e", 0.286, 0.5735, 0.961], ["Cl", "4e", 0.3634, 0.7304, 0.3034], ["Cl", "4e", 0.3695, 0.149, 0.9253]], "relaxed_in": "r²SCAN+U+rVV10 (U = 2.3 eV on Co)", "starting_structure": "a measured one from the Crystallography Open Database"}, "ground_state": {"method": "r²SCAN+U+rVV10", "program": "dft", "energy_above_hull_meV_per_atom": 8, "magnetic_order": "antiferromagnetic", "kind_of_order_is_decided_in_this_method": false}, "notes_on_the_results": {"notes": ["By Löwdin's projections, Cl1's p orbital along the axis of Vzz holds 1.79 electrons, and the two across it 1.88 each on average; Cl4's p orbital along the axis of Vzz holds 1.78 electrons, and the two across it 1.88 each on average; Cl5's p orbital along the axis of Vzz holds 1.80 electrons, and the two across it 1.86 each on average. These counts move charge from anions to cations, so they compare only between sites with like neighbours, and to about 0.03 electron. In our tests an imbalance of under 0.2 electron followed the gradient poorly.", "Where the asymmetry is near 1, Vzz's sign and axis say little.", "The remaining notes are on the crystal's structure and ground state.", "The magnetic order is undecided, since the lowest states are too close to rank with confidence.", "The electrons with a U may settle in several states, and this is the lowest that a search found in this cell."]}, "run_times": {"this_property": ["r²SCAN+U+rVV10 single point with electric field gradients (36 atoms, 48 k-points, spin-polarised): 2.2 min on 16 vCPUs (AMD EPYC).", "r²SCAN+U+rVV10 single point (36 atoms, 48 k-points, spin-polarised): 2.6 min on 16 vCPUs (AMD EPYC).", "Together these used 78 vCPU-minutes."]}}